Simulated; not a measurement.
{"formula": "YbFeF6", "space_group": "R-3", "property": "relaxed structure and formation energy", "method": {"name": "r²SCAN+U (U = 2.5 eV on Fe)", "program": "our DFT code", "known_error": "On oxides and halides with a U in our tests, it missed measured formation enthalpies by 0.03 eV per atom and volumes by 1% on average."}, "notes": ["The values with spin–orbit coupling rest on a further run, with no atom moved and the spins started along c. All the others leave it out. In our tests on six compounds, our DFT code and VASP differed by 0.01 eV per atom on average in the coupling's effect on the formation energy.", "The hull is built from a list of measured and predicted phases of these elements, in the same method. Most of those were relaxed by a learned potential and then loosely by DFT, which in a few left the potential's cell as it was.", "The energies of the metals with a U, and of O₂, F₂ and Cl₂, each have a shift that is fitted to measured formation enthalpies.", "In our tests on fluorides of Cr and Co, the method favoured the metal's higher valence by about 0.2 eV per metal atom, which bears on the energy above the hull.", "The formation energy is relative to fcc Yb, Fe's fitted energy and F₂'s fitted energy.", "Our list of phases has no other structure of this formula, so none was compared.", "r²SCAN binds trivalent Yb too weakly, by about 0.6 eV for each Yb atom beyond its usual error, and divalent YbCl₂ by 0.4, in our tests against measurement. It also puts Yb's filled 4f levels too high, which narrows the gap of a compound of divalent Yb or closes it.", "Beside the open 4f shell of trivalent Ce, Eu or Yb, the gap in r²SCAN+U usually opens at the 4f levels, and was 4 to 8 times too narrow in our tests on five oxides.", "With spin–orbit coupling a gap in r²SCAN+U is usually too narrow, so it needn't be nearer the real one than the gap without.", "r²SCAN+U can choose the wrong magnetic order, or give one to a crystal that really has none."], "caution": "Some of these results are doubtful; see the notes after them.", "values": {"formation_energy_eV_per_atom": -3.348, "energy_above_hull_meV_per_atom": 41, "band_gap_eV": 1.12, "gap_is_direct": true, "least_direct_gap_eV": 1.12, "density_g_per_cm3": 4.63, "volume_Å3_per_atom": 15.36, "magnetic_order": "ferrimagnetic", "kind_of_order_is_decided_in_this_method": false, "net_moment_μB_per_formula_unit": 4.0, "formation_energy_with_spin_orbit_eV_per_atom": -3.362, "band_gap_with_spin_orbit_eV": 0.79, "dimensions_of_bonding": 3, "is_polar": false, "nearest_neighbours_Å": {"Fe–F": 1.94, "Yb–F": 2.14}, "neighbours": {"Yb": "6 F at 2.14 Å [YbF₆ octahedron]", "Fe": "6 F at 1.94 Å [FeF₆ octahedron]", "F": "1 Fe at 1.94 Å and 1 Yb at 2.14 Å"}, "shortest_distances_of_other_pairs_Å": {"Yb–Fe": 3.95}, "lowest_mixture_of_other_formulas": [{"formula": "FeF3", "space_group": "R-3c", "share_of_atoms": 0.5, "formation_energy_eV_per_atom": -2.638, "structure_is_from": "the Materials Project"}, {"formula": "YbF3", "space_group": "Pnma", "share_of_atoms": 0.5, "formation_energy_eV_per_atom": -4.139, "structure_is_from": "the Materials Project"}], "energy_above_that_mixture_meV_per_atom": 41}, "structure": {"cell": {"a": 5.509, "c": 14.025}, "sites": [["Yb", "3a", 0, 0, 0], ["Fe", "3b", 0, 0, 0.5], ["F", "18f", 0.0837, 0.3535, 0.0869]], "relaxed_in": "r²SCAN+U (U = 2.5 eV on Fe)", "before_relaxation": {"source": "a calculated one from the Open Quantum Materials Database", "space_group": "R-3", "cell": {"a": 4.782, "c": 13.493}, "sites": [["Yb", "3a", 0, 0, 0], ["Fe", "3b", 0, 0, 0.5], ["F", "18f", 0.0069, 0.3853, 0.0899]]}}, "notes_on_the_results": {"notes": ["DFT reaches this structure both by itself and after a learned potential has taken the relaxation's first steps. No distortion of lower symmetry was looked for, except any that an order of spins or orbitals brings, so the crystal may be unstable against one.", "The crystal's relaxation moved far from the starting structure.", "Through its 6 F, Yb shares corners with 6 Fe. Through its 6 F, Fe shares corners with 6 Yb.", "The relaxed crystal is itself among the listed phases, one built by analogy.", "The magnetic order is undecided, since the states that were compared may fill their orbitals differently.", "Occupations of the d shells' natural orbitals, out of 1 for each spin, with U = 2.5 eV on Fe: Fe, majority 0.99 × 5 and minority 0.19 × 2, 0.08, 0.07 × 2.", "The band gap is direct, at the zone-boundary point k = (0, 0, 1.5). Both edges of the gap belong to the majority spin. The valence bands are as high at the zone-boundary point k = (0.5, 0, 0.5), to within 0.01 eV. Here k is in the reciprocal axes of the conventional cell.", "A run with spin–orbit coupling can settle in several states, so it was started both afresh and from the saved density of a run without the coupling. The start from the density gives the values with the coupling, since it ended 200 meV per Yb atom below the fresh start, which had a gap of 0.21 eV. These starts can't rule out a still lower state. Each run that read the density was on our DFT code, and its time includes a repeat of the run that saved it."]}, "run_times": {"relaxation_and_ground_state": ["The learned potential PET-OMat, first guess at the structure, which DFT may not use (8 atoms): 7 s on 4 vCPUs (AMD EPYC).", "Our DFT code, r²SCAN+U single point, 38 runs: from 14 s (8 atoms, 4×4×4 k-mesh, light settings) to 11 min (16 atoms, 32 k-points, spin-polarised, light settings) on 4 vCPUs (Intel Xeon), summing to 73 min.", "Our DFT code, r²SCAN+U single point, 22 runs (spin-polarised): from 18 s (16 atoms, 108 k-points, light settings) to 11 min (32 atoms, 32 k-points, light settings) on 16 vCPUs, summing to 76 min.", "Our DFT code, r²SCAN+U single point (32 atoms, 84 k-points, spin-polarised): 34 min on 32 vCPUs (Intel Xeon).", "Our DFT code, r²SCAN+U search for the lowest filling of the orbitals, 2 runs (8 atoms, spin-polarised, light settings): 19 s (25 k-points) and 24 s (3×3×3 k-mesh) on 4 vCPUs (Intel Xeon).", "Our DFT code, r²SCAN+U single point, with its SCF unconverged (8 atoms, 4×4×4 k-mesh, spin-polarised): 2.3 min on 4 vCPUs (Intel Xeon).", "Our DFT code, r²SCAN+U single point, with its SCF unconverged (32 atoms, 84 k-points, spin-polarised): 7.9 min on 16 vCPUs (AMD EPYC).", "Our DFT code, r²SCAN+U relaxation, 5 runs (8 atoms, spin-polarised): from 76 s (4×4×4 k-mesh, 4 steps) to 8.7 min (4×4×4 k-mesh, 16 steps) on 4 vCPUs (Intel Xeon), summing to 20 min.", "Our DFT code, r²SCAN+U relaxation, 10 runs (spin-polarised): from 66 s (8 atoms, 4×4×4 k-mesh, 2 steps) to 58 min (32 atoms, 24 k-points, 13 steps) on 16 vCPUs (Intel Xeon), summing to 3.2 h.", "Our DFT code, r²SCAN+U relaxation, 2 runs (spin-polarised): 30 min (16 atoms, 168 k-points, 11 steps) and 42 min (32 atoms, 84 k-points, 5 steps) on 32 vCPUs (Intel Xeon).", "Our DFT code, r²SCAN+U relaxation, with its SCF unconverged, 9 runs (spin-polarised): from 35 s (8 atoms, 162 k-points) to 16 min (32 atoms, 84 k-points) on 16 vCPUs, summing to 39 min.", "Our DFT code, r²SCAN+U single point with band energies, 2 runs (8 atoms, 7×7×7 k-mesh, spin-polarised): 26 s (bands at 52 k-points) and 38 s (bands at 91 k-points) on 16 vCPUs (Intel Xeon).", "Our DFT code, r²SCAN+U single point with band energies (8 atoms, 4×4×4 k-mesh, bands at 11 k-points, spin-polarised): 42 s on 4 vCPUs (Intel Xeon).", "Our DFT code, r²SCAN+U+SOC single point with band energies, 3 runs (8 atoms, 4×4×4 k-mesh): from 1.8 min to 3.0 min (both of those: bands at 11 k-points) on 4 vCPUs (Intel Xeon), summing to 7.7 min.", "Our DFT code, r²SCAN+U+SOC single point with band energies (8 atoms, 4×4×4 k-mesh, with a search for the band edges over many further k-points): 1.7 min on 16 vCPUs (Intel Xeon).", "Together these used 148 vCPU-hours."]}}